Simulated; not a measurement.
{"formula": "Ba2Ga2As2P", "space_group": "C2/m", "property": "optical response and colour of a metal", "method": {"name": "r²SCAN+rVV10", "program": "dft", "known_error": "In our tests on 21 metals, its reflectance near 633 nm missed the measured one by 4 percentage points in the median, but by 19 to 28 in copper, TiN and AuAl₂, and in an earlier test by 38 in VN."}, "notes": ["The spectrum is that of independent particles, without local fields or spin–orbit coupling. The free electrons' damping isn't calculated, but taken as 0.1 eV. The transitions between bands are smeared by 0.1 eV, and their lifetimes, which would smooth peaks and dips, are left out.", "A reflectance is a flat surface's at normal incidence, and the colour is that of its mirror reflection in daylight. They and ε are means over polarisations. The film is free-standing and has that mean ε, and the sunlight is AM1.5G. The sphere is far smaller than the wavelength, and a value for a range is a mean over photon energy. The dip is the lowest clear local minimum from 390 to 750 nm, and its place is only rough.", "The lowest plasmon is taken as the first energy at which ε₁ rises through zero with an ε₂ under 2, or under 5 if that zero is sharp. The strongest peak of energy loss can lie far higher. Over 8 eV ε₁ often grazes zero, so the plasmon can be many eV wide, and another zero could have counted. Its energy hasn't been tested against measurement."], "caution": "Some of these results are doubtful; see the notes after them.", "values": {"unscreened_plasma_energy_of_free_electrons_eV": 3.02, "least_unscreened_plasma_energy_over_polarisations_eV": 0.79, "polarisation_of_plasmon_and_onset": "in the direction in which the crystal conducts best", "lowest_plasmon_eV": 11.91, "interband_onset_eV": 0.48, "reflectance_percent": {"450 nm": 39, "550 nm": 35, "633 nm": 39, "650 nm": 39}, "permittivity_at_633_nm": {"ε1": 9.3, "ε2": 10}, "dip_in_reflectance": {"wavelength_nm": 520, "reflectance_percent": 34}, "interband_ε2": {"0.5 eV": 1.9, "0.75 eV": 5.8, "1 eV": 3.5, "1.25 eV": 3.4, "1.5 eV": 8.6, "2 eV": 10, "3 eV": 12, "5 eV": 11}, "colour_CIELAB": {"L*": 67, "a*": 5, "b*": -2, "C*": 5}, "sunlight_absorbed_by_an_opaque_piece_percent": 59, "daylight_through_a_10_nm_film_percent": 39, "width_of_hyperbolic_range_eV": 0.81, "absorption_of_a_small_sphere_in_water_um2_per_um3": {"400 to 700 nm": 11, "700 to 1350 nm": 5.2}, "mean_interband_ε2_from_800_to_2500_nm": 4.6}, "structure": {"cell": {"a": 13.03, "b": 4.561, "c": 7.692, "beta": 125.08}, "sites": [["Ba", "4i", 0.4436, 0, 0.6789], ["Ga", "4i", 0.2057, 0, 0.0864], ["As", "4i", 0.1916, 0, 0.7392], ["P", "2a", 0, 0, 0]], "relaxed_in": "r²SCAN+rVV10", "starting_structure": "a calculated one from the Alexandria database"}, "ground_state": {"method": "r²SCAN+rVV10", "program": "dft", "energy_above_hull_meV_per_atom": 112, "magnetic_order": "none"}, "notes_on_the_results": {"notes": ["The free electrons' plasma energy is 3.02 eV (5.0 along b, 1.3 along a and 0.8 perpendicular to the ab plane). The plasmon is given for light polarised in the direction in which the crystal conducts best. That polarisation's ε₁ first rises through zero at 1.27 eV, but with an ε₂ of 5.8 that is too damped to count as a plasmon. The lowest zero that is sharp, or has little loss, is the plasmon at 11.91 eV.", "Up to 8 eV, the mean ε₂ of the transitions between bands has local peaks of 5.8 at 0.8 eV and 13 at 4.8 eV. For light polarised in the direction in which the crystal conducts best, the ε₂ of the transitions between bands first reaches 1 at 0.48 eV. A clear window, in which it stays under 1 just above the plasmon, is looked for only where the plasmon lies under 5 eV.", "At 633 nm, depending on the polarisation, the reflectance runs from 38 to 41%, a contrast of 4 points by the unrounded values.", "Between 0.5 and 5 eV, a small sphere of it in water absorbs with its most prominent peak at 1.21 eV, where its cross-section for each volume is 7.8 μm² per μm³ and ε is −2.9 + 6.0i for the polarisation that absorbs most. By 5 eV that cross-section has risen further, to 49. The sphere's plasmon needs ε₁ near −3.5 and a small ε₂.", "From 0.3 eV, the lowest energy that is looked at, to 1.11 eV the crystal is hyperbolic: ε₁ is negative for one polarisation and positive for another, and in both larger in size than ε₂. The loss matters least at 0.48 eV, where ε is −86 + 23i along b and 12 + 1.4i along c. Its upper end is set by the negative ε₁, and just beyond it ε is −6.8 + 6.9i along b.", "Its free electrons move almost only along one direction. Such a metal often opens a gap by a Peierls distortion, which needs a larger cell or less symmetry than the relaxation allows."]}, "run_times": {"this_property": ["r²SCAN+rVV10 single point with independent-particle optics (7 atoms, 320 k-points, 80-point k-mesh for the optics, 104 bands, k·p interpolation between the k-points): 24 s on 16 vCPUs (Intel Xeon)."]}}